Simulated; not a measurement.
{"formula": "CsK2PuI6", "space_group": "R3", "property": "magnetic ground state among collinear orders", "method": {"name": "r²SCAN+rVV10", "program": "dft", "known_error": "On compounds of Ce, Yb and the actinides in our tests, it told rightly whether a magnet has a net moment or is an antiferromagnet in 29 of 41, and gave moments to 30 of 43 that have no magnetic order."}, "notes": ["The moments are spins alone, and a site's is that within a sphere whose radius is about 0.4 of its atom's shortest bond.", "The values with spin–orbit coupling rest on a further run, with no atom moved and the spins started along c. All the others leave it out. A small change in an actinide's spin doesn't show that the coupling matters little.", "A partly filled 5f shell has several states in r²SCAN, and a calculation can end in one that is up to 0.1 eV per atom above the lowest, with another gap and another ranking of the magnetic orders.", "The moments on plutonium are the spins alone, without the orbital moment, which opposes the spin and is usually as large or larger. The real moments on plutonium, and their order, may be quite different, or they may vanish. With five 5f electrons plutonium's real moment is about 1 μB at most, and with six it is zero, so a larger spin here doesn't mean a larger real moment.", "r²SCAN puts the filled 5f levels of plutonium too high and the empty ones too low, so the real gap may be much wider than r²SCAN's, as it was by 1.5 to 2 eV in our tests of three dioxides.", "With spin–orbit coupling a gap in r²SCAN+rVV10 is usually too narrow, so it needn't be nearer the real one than the gap without."], "caution": "Some of these results are doubtful; see the notes after them.", "structure": {"cell": {"a": 8.685, "c": 22.806}, "sites": [["Cs", "3a", 0, 0, 0], ["K", "3a", 0, 0, 0.1985], ["K", "3a", 0, 0, 0.7246], ["Pu", "3a", 0, 0, 0.5253], ["I", "9b", 0.0508, 0.3605, 0.114], ["I", "9b", 0.0829, 0.7165, 0.2779]], "relaxed_in": "r²SCAN+rVV10", "starting_structure": "a calculated one from the Alexandria database"}, "values": {"magnetic_order": "ferromagnetic", "kind_of_order_is_decided_in_this_method": false, "net_moment_μB_per_formula_unit": 5.0, "magnetisation_T": 0.12, "site_moments_μB": {"Pu": 4.93}, "with_spin_orbit": {"sizes_of_spin_moments_μB": {"Pu": 4.76}, "net_spin_moment_μB_per_formula_unit": 4.86}, "without_it_on_the_same_k_points": {"sizes_of_spin_moments_μB": {"Pu": 4.93}, "net_spin_moment_μB_per_formula_unit": 5.0}, "list_of_orders_from_another_structure_or_filling": [{"order": "spins opposed in 2/3 of the Pu–Pu pairs at 8.62 Å and 2/3 at 9.16 Å", "energy_meV_per_magnetic_atom": -18.0}, {"order": "spins opposed in 2/3 of the Pu–Pu pairs at 8.62 Å and 1/3 at 9.16 Å", "energy_meV_per_magnetic_atom": -17.4}, {"order": "parallel spins", "energy_meV_per_magnetic_atom": 0}, {"order": "spins opposed in none of the Pu–Pu pairs at 8.62 Å and all at 9.16 Å", "energy_meV_per_magnetic_atom": 0.2}]}, "ground_state": {"method": "r²SCAN+rVV10", "program": "dft", "energy_above_hull_meV_per_atom": 60}, "notes_on_the_results": {"notes": ["By their coarse meshes of k-points, the list's energies can be several meV off.", "The runs in the list of orders had another structure, spin state or filling of the orbitals than the ground state, so their energies don't measure the coupling of its spins.", "The magnetic order is undecided, since the lowest states are too close to rank with confidence. One of them has opposed spins and no net moment, and the values are for another.", "This is the lowest state found from four collinear starts. The list's distances and energies, per Pu, are from rougher runs with fewer k-points, on the structure to which parallel spins first relaxed. With the two compared states relaxed and with the full k-points, the best other state lies 0.5 meV per Pu higher.", "Parallel spins gain 23 meV per Pu by a distortion that changes the crystal's symmetry, to which an opposed order led, and the comparison allows for that. Much of that gain may come from another filling of the f orbitals, and not from the atoms' moves.", "A distortion to a lower symmetry shifts atoms by up to 0.05 Å, which is averaged out in the structure that is given."]}}